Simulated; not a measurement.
{"formula": "C6H8BKN4", "space_group": "Cmc2_1", "property": "Seebeck coefficient against doping and temperature", "of": {"carriers": "electrons"}, "method": {"name": "Boltzmann equation at a constant relaxation time, on r²SCAN's bands with spin–orbit coupling and without rVV10", "program": "The DFT code and BoltzTraP2 26.3.1", "known_error": "In our only tests with gaps over 1 eV in r²SCAN, on three oxides and TiCoSb, whose gaps reach 2.2 eV, it fell short of all 14 measured coefficients, typically by a third. Our checks add no k-points between the lines that a note describes, so a value can occasionally be off by several times what they show, above all where many bands cross near an edge, as in a supercell."}, "notes": ["Each mass is that of one parabolic band with as many electrons and the same conductivity or Seebeck coefficient.", "The values without an axis are for grains of all orientations side by side.", "While one sign of carrier conducts, the coefficient depends on how the relaxation time changes with energy, and not on its length. The second set of values has scattering in proportion to the density of states, which in doped crystals missed measurements by more, nearly always falling short, and sometimes had the wrong sign.", "The highest power factor is sought among the dopings of 10¹⁷ to 10²¹ per cm³ that give the coefficient the carriers' own sign, and leave the Fermi level within 0.5 eV of the gap.", "Doping only moves the Fermi level in the static crystal's bands, which is crude at 10²¹ per cm³. Phonon drag and polarons are left out, and whether the crystal can be so doped or so heated isn't calculated.", "The remaining notes are on the crystal's structure and ground state.", "The gap in r²SCAN+rVV10 is typically 20 to 30% too narrow, by our tests."], "values": {"net_doping_per_cm3": [1e+18, 1e+19, 1e+20, 1e+21], "seebeck_coefficient_microvolt_per_K": {"300 K": [-596, -399, -208, -60], "600 K": [-680, -482, -286, -107], "900 K": [-724, -526, -328, -139]}, "seebeck_coefficient_with_scattering_by_density_of_states_microvolt_per_K": {"300 K": [-548, -351, -163, -22], "600 K": [-628, -430, -234, -57], "900 K": [-674, -476, -278, -91]}, "seebeck_coefficient_by_axis_microvolt_per_K": {"a": {"300 K": [-598, -400, -209, -54], "600 K": [-679, -481, -285, -106], "900 K": [-724, -526, -329, -141]}, "b": {"300 K": [-594, -396, -205, -63], "600 K": [-680, -481, -286, -108], "900 K": [-723, -524, -327, -136]}, "c": {"300 K": [-602, -404, -214, -63], "600 K": [-685, -486, -290, -107], "900 K": [-728, -530, -332, -142]}}, "conductivity_over_relaxation_time_1e18_per_ohm_m_s": {"300 K": [0.013, 0.13, 1.3, 11], "600 K": [0.011, 0.11, 1.1, 9.2], "900 K": [0.0092, 0.092, 0.9, 7.6]}, "conductivity_over_relaxation_time_by_axis_1e18_per_ohm_m_s": {"a": {"300 K": [0.013, 0.13, 1.2, 10], "600 K": [0.011, 0.11, 1.1, 8.6], "900 K": [0.0088, 0.087, 0.86, 7.2]}, "b": {"300 K": [0.02, 0.2, 2.0, 16], "600 K": [0.017, 0.17, 1.7, 14], "900 K": [0.014, 0.14, 1.4, 11]}, "c": {"300 K": [0.0067, 0.067, 0.66, 5.9], "600 K": [0.006, 0.06, 0.59, 5.0], "900 K": [0.0049, 0.049, 0.49, 4.1]}}, "fermi_level_above_the_conduction_band_bottom_eV": {"300 K": [-0.11, -0.05, 0.01, 0.14], "600 K": [-0.29, -0.17, -0.04, 0.12], "900 K": [-0.49, -0.31, -0.13, 0.09]}, "conductivity_mass_in_electron_masses": {"300 K": [2.1, 2.1, 2.2, 2.6], "600 K": [2.5, 2.5, 2.5, 3.1], "900 K": [3.1, 3.1, 3.1, 3.7]}, "seebeck_mass_in_electron_masses": {"300 K": [2.2, 2.2, 2.2, 2.0], "600 K": [2.1, 2.1, 2.1, 2.0], "900 K": [2.0, 2.0, 2.0, 1.8]}, "highest_power_factor_over_relaxation_time_1e10_W_per_m_K2_s": {"300 K": 6.3, "600 K": 13, "900 K": 16}, "doping_at_that_power_factor_per_cm3": {"300 K": 2e+20, "600 K": 4e+20, "900 K": 6e+20}, "seebeck_coefficient_at_that_power_factor_microvolt_per_K": {"300 K": -146, "600 K": -168, "900 K": -181}, "gap_of_these_bands_eV": 4.92}, "structure": {"cell": {"a": 16.844, "b": 5.745, "c": 8.62}, "sites": [["K", "4a", 0, 0.0418, -0.0046], ["B", "4a", 0, 0.4872, 0.2285], ["C", "8b", 0.1271, 0.434, 0.8969], ["C", "8b", 0.161, 0.1023, 0.7881], ["C", "8b", 0.1828, 0.2571, 0.9065], ["N", "8b", 0.0759, 0.3821, 0.7812], ["N", "8b", 0.0966, 0.1778, 0.7126], ["H", "4a", 0, 0.2953, 0.2868], ["H", "4a", 0, 0.4811, 0.0885], ["H", "8b", 0.12, 0.4101, 0.4655], ["H", "8b", 0.189, 0.059, 0.2539], ["H", "8b", 0.2322, 0.2453, 0.9856]], "relaxed_in": "r²SCAN+rVV10", "starting_structure": "a measured one from the Crystallography Open Database"}, "ground_state": {"method": "r²SCAN+rVV10", "program": "dft", "energy_above_hull_meV_per_atom": 253, "magnetic_order": "none"}, "notes_on_the_results": {"notes": ["The bands have a gap of 4.92 eV, against a gap of 4.92 eV without spin–orbit coupling.", "Within 0.3 eV of their bottom, the conduction bands have minima at the zone-boundary point k = (1, 0, 0) (one valley) and at Γ (one valley, 0.30 eV higher). Here k is in the reciprocal axes of the conventional cell. Valleys with a barrier of under 15 meV between them count as one. Where two bands cross, the interpolation can make the crossing look like a valley.", "The sums count the calculated bands' states within 1.2 eV of the band edges, with BoltzTraP2's limit on the Fermi function's argument (fd._FD_XMAX) set to 60. For the second set, our script finds the mean squared velocity at each energy in bins of 0.005 meV, on up to eight randomly shifted k-meshes.", "BoltzTraP2 interpolated the bands from 217 k-points that symmetry leaves distinct, and misses further points near the edges by about 1 meV. The crystal's lattice planes lie up to 8.6 Å apart, so each k-point near a band edge was put on a line of 12 across the zone, at right angles to those planes. As a check, the sums were repeated with lines of half as many, and with a Fourier series that is smoother from one line to the next, each time with other random shifts. That changes the given tables of Seebeck coefficients and conductivities by 5% or less, with a coefficient's size taken as at least 86 μV/K and at most 500.", "The remaining notes are on the crystal's structure and ground state.", "Its volume ends 5% smaller than in the measured structure from which it began. The calculation leaves out thermal and zero-point expansion."]}, "run_times": {"this_property": ["r²SCAN single point (40 atoms, 24 k-points): 15 s on 4 vCPUs (AMD EPYC).", "r²SCAN single point (40 atoms, 120 k-points): 17 s on 16 vCPUs (AMD EPYC).", "r²SCAN single point with band energies, 2 runs (40 atoms, 24 k-points): 11 s (bands at 15 k-points) and 15 s (bands at 49 k-points) on 16 vCPUs (AMD EPYC).", "r²SCAN+SOC single point with band energies, 2 runs (40 atoms, 24 k-points): 36 s (bands at 28 k-points) and 2.0 min (bands at 80 k-points) on 16 vCPUs (AMD EPYC).", "r²SCAN+SOC single point with band energies (40 atoms, 24 k-points, bands at 151 k-points): 3.1 min on 16 vCPUs (Intel Xeon).", "BoltzTraP2, band interpolation and Boltzmann transport, 3 runs (40 atoms, 14 bands): from 29 s to 29 s (both of those: 217 irreducible k-points) on 4 vCPUs (AMD EPYC), summing to 87 s.", "BoltzTraP2, band interpolation and search for valleys (40 atoms, 14 bands, 72 irreducible k-points): 2 s on 4 vCPUs (Intel Xeon).", "Together these used 1.8 vCPU-hours."]}}